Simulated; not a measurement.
{"formula": "MoSe2", "space_group": "P6_3/mmc", "property": "a dopant's or impurity's charge states, levels and formation energy", "of": {"defect": "F on Se's site"}, "series": ["Guests on Se's site in MoSe2 (P6_3/mmc)", "F on Se's site in different crystals"], "results": {"r²SCAN+rVV10": {"method": {"name": "r²SCAN+rVV10 supercell at one k-point, searched from several starting structures in PBEsol, corrected for its size, and set against HSE06's band edges, with the energies of the states that are stable or nearly so from a larger supercell of 114 atoms at four k-points", "program": "VASP 6.6.1 for the supercells and the alignment of the band edges, and our DFT code for the host's permittivities, gap in HSE06 and competing phases, with our own scripts for the search, the relaxations and the size correction", "known_error": "As it's run here, 16 levels of single donors were 0.12 eV from measured ones on average, or 39% of their mean depth. It gave no value for 4 more, which may be the harder ones. The tests of the method as it's run here weren't blind: the calculation, and our rules for which values count, were refined after results on those cases had been seen, though nothing was fitted to them. With earlier builds and no larger supercell, a blind test missed our pass mark on 20 donors, whose depths were 0.15 eV from measured ones on average (75% of the mean depth). Formation energies were checked only for 8 interstitial 3d metals in Si, and were 0.43 eV (16%) from measured ones on average, and mostly too low.", "formation_energies": "They are VASP's, all raised by 0.02 eV, which is our DFT code's difference from it on single points at a charge of +1, each with its own elements. That is because VASP's PAW files here are lighter."}, "values": {"host_band_gap_in_HSE06_eV": 1.39, "stable_charges": [1, 0, -1], "transition_levels": [{"charges": "+1/0", "above_valence_band_eV": 0.83, "below_conduction_band_eV": 0.56}, {"charges": "0/-1", "above_valence_band_eV": 1.37, "below_conduction_band_eV": 0.02}], "formation_energy_with_fermi_level_at_valence_band_top_eV": {"+1": 0.77, "0": 1.6, "-1": 2.97}, "formation_energy_with_fermi_level_in_mid_gap_eV": 1.47, "growth_for_these_energies": {"favours_the_defect": "most", "chemical_potentials_from_elements_at_0_K_eV": {"F": -3.49, "Se": -1.13}, "in_equilibrium_with": ["elemental Mo", "solid MoF₃ from the Materials Project"]}, "unpaired_electrons": {"+1": 0, "0": 1, "-1": 0}, "capture_of_a_carrier": {"check_of_the_relaxation_energy": {"method": "r²SCAN+rVV10 in VASP, on its own structures, corrected for each cell's size", "in_the_first_supercell_at_one_k_point_eV": 0.37, "in_114_atoms_with_four_k_points_eV": 0.39}, "charge_before": 0, "captures": "hole", "zero_phonon_line_eV": 0.83, "relaxation_energy_eV": 0.37, "mean_phonon_energy_meV": 20, "huang_rhys_factor": 18.2, "classical_barrier_to_nonradiative_capture_eV": 0.14, "emission_peak_if_radiative_eV": 0.46, "emission_width_at_300_K_eV": 0.33}}, "bader_charges": {"method": "Bader's partition of r²SCAN+rVV10's density in our DFT code, on VASP's structures and spins, in units of e. They are usually much smaller than formal charges.", "by_the_cell's_charge": {"+1": {"guest": -0.72, "atom_that_it_replaces": -0.53, "nearest_neighbours": [{"element": "Mo", "count": 3, "mean_charge": 1.16, "in_the_perfect_crystal": 1.07}]}, "0": {"guest": -0.73, "atom_that_it_replaces": -0.53, "nearest_neighbours": [{"element": "Mo", "count": 2, "mean_charge": 1.18, "in_the_perfect_crystal": 1.07}]}, "−1": {"guest": -0.74, "atom_that_it_replaces": -0.53, "nearest_neighbours": [{"element": "Mo", "count": 2, "mean_charge": 1.16, "in_the_perfect_crystal": 1.07}]}}}, "second_code": {"method": "Our DFT code repeated the stable states in r²SCAN+rVV10 as single points on VASP's structures and spins, with its own PAW files and its own energies of the elements. It then searched each for a lower electronic state, with the spin free and the atoms held. The structures, the band edges, any change in a larger supercell and any hydrogen-like estimate are taken from the first calculation, so those aren't checked.", "levels_above_valence_band": {"(+1/0)": {"VASP_eV": 0.83, "dft_eV": 0.83, "difference_as_percent_of_the_gap": -0.1}, "(0/−1)": {"VASP_eV": 1.37, "dft_eV": 1.39, "difference_as_percent_of_the_gap": 1.4}}, "formation_energy_from_the_elements_in_mid_gap": {"VASP_eV": -0.91, "dft_eV": -0.89, "difference_as_percent": 2.5}, "search_by_charge": {"+1": "It found no state more than 0.05 eV lower.", "0": "It found no state more than 0.05 eV lower.", "−1": "It found no state more than 0.05 eV lower."}}, "g0w0": {"method": "Our DFT code ran G₀W₀ from r²SCAN, without spin–orbit coupling, on the host's own cell, with a k-mesh of 5×5×2, and on the defect's closed shells, with the supercell's 54 sites and one k-point. A closed shell's quasiparticle gives the level with the atoms held, and our own code corrects that for the cell's size, taking its charge as a point. It also adds the change that treating the layers as dielectric slabs makes to r²SCAN+rVV10's level in that cell. VASP's energy of the relaxation that follows is added where an electron leaves, and subtracted where one arrives. A level that takes several electrons at once is the mean of its steps. These levels weren't converged in the cell's size or checked against measurements, and a d or f level can depend strongly on the functional from which G₀W₀ starts.", "host's_gap_eV": 1.3, "levels": {"(+1/0)": {"r²SCAN+rVV10's_level_as_percent_of_HSE06's_gap": 60, "G₀W₀'s_level_above_its_valence_band_eV": 0.78, "as_percent_of_its_gap": 60, "steps": [{"from_charge": 1, "to_charge": 0, "G₀W₀'s_level_with_the_atoms_held_eV": 1.02, "r²SCAN+rVV10's_relaxation_energy_eV": 0.29, "change_in_a_larger_supercell_eV": 0.05}]}, "(0/−1)": {"r²SCAN+rVV10's_level_as_percent_of_HSE06's_gap": 98, "doubt": "Our DFT code warned of this quasiparticle, or it mixes several of r²SCAN's orbitals.", "G₀W₀'s_level_above_its_valence_band_eV": 1.26, "as_percent_of_its_gap": 97, "steps": [{"from_charge": -1, "to_charge": 0, "G₀W₀'s_level_with_the_atoms_held_eV": 1.15, "r²SCAN+rVV10's_relaxation_energy_eV": 0.14, "change_in_a_larger_supercell_eV": -0.02}]}}}}, "HSE06": {"method": {"name": "HSE06 supercell at one k-point, with the atoms relaxed from where r²SCAN+rVV10 left them after a search in PBEsol, and corrected for its size, with r²SCAN+rVV10's changes of energy in a larger supercell of 114 atoms at four k-points", "program": "Our DFT code, after the semilocal runs in VASP 6.6.1, with our own scripts for the search, the relaxations and the size correction", "known_error": "As it's run here, 19 levels of single donors were 0.10 eV from measured ones on average, or 32% of their mean depth. It gave no value for 1 more, which may be the harder ones. The tests of the method as it's run here weren't blind: the calculation, and our rules for which values count, were refined after results on those cases had been seen, though nothing was fitted to them. With an earlier build of VASP, no larger supercell and the atoms held, a blind test missed our pass mark on 20 donors, whose depths were 0.13 eV from measured ones on average (59% of the mean depth)."}, "values": {"host_band_gap_eV": 1.41, "stable_charges": [1, 0, -1], "transition_levels": [{"charges": "+1/0", "above_valence_band_eV": 0.66, "below_conduction_band_eV": 0.76}, {"charges": "0/-1", "above_valence_band_eV": 1.35, "below_conduction_band_eV": 0.06}], "capture_of_a_carrier": {"check_of_the_relaxation_energy": {"method": "r²SCAN+rVV10 in VASP, on its own structures, corrected for each cell's size", "in_the_first_supercell_at_one_k_point_eV": 0.29, "in_114_atoms_with_four_k_points_eV": 0.24}, "charge_before": 1, "captures": "electron", "zero_phonon_line_eV": 0.76, "relaxation_energy_eV": 0.34, "mean_phonon_energy_meV": 15, "huang_rhys_factor": 22.4, "classical_barrier_to_nonradiative_capture_eV": 0.13, "emission_peak_if_radiative_eV": 0.42, "emission_width_at_300_K_eV": 0.32}}}, "DD-RSH-CAM": {"method": {"name": "DD-RSH-CAM supercell at one k-point, with the atoms relaxed from where r²SCAN+rVV10 left them after a search in PBEsol, and corrected for its size, with r²SCAN+rVV10's changes of energy in a larger supercell of 114 atoms at four k-points", "program": "Our DFT code, after the semilocal runs in VASP 6.6.1, with our own scripts for the search, the relaxations and the size correction", "known_error": "As it's run here, 20 levels of single donors were 0.15 eV from measured ones on average, or 50% of their mean depth, and mostly too deep. The tests of the method as it's run here weren't blind: the calculation, and our rules for which values count, were refined after results on those cases had been seen, though nothing was fitted to them. With an earlier build of VASP, no larger supercell and the atoms held, a blind test missed our pass mark on 17 donors, whose depths were 0.19 eV from measured ones on average (79% of the mean depth)."}, "values": {"host_band_gap_eV": 1.38, "stable_charges": [1, 0, -1], "transition_levels": [{"charges": "+1/0", "above_valence_band_eV": 0.61, "below_conduction_band_eV": 0.77}, {"charges": "0/-1", "above_valence_band_eV": 1.35, "below_conduction_band_eV": 0.04}], "capture_of_a_carrier": {"check_of_the_relaxation_energy": {"method": "r²SCAN+rVV10 in VASP, on its own structures, corrected for each cell's size", "in_the_first_supercell_at_one_k_point_eV": 0.29, "in_114_atoms_with_four_k_points_eV": 0.24}, "charge_before": 1, "captures": "electron", "zero_phonon_line_eV": 0.77, "relaxation_energy_eV": 0.34, "mean_phonon_energy_meV": 14, "huang_rhys_factor": 24.8, "classical_barrier_to_nonradiative_capture_eV": 0.14, "emission_peak_if_radiative_eV": 0.44, "emission_width_at_300_K_eV": 0.31}}}}, "agreement": "The functionals r²SCAN+rVV10, HSE06 and DD-RSH-CAM agree that this defect can turn positive (a donor level) or negative (an acceptor level), and that it is stable at a charge of +1, 0 and −1. A level counts here however deep it is, and needn't dope the crystal. Of the levels that can be compared, (+1/0) differs most: r²SCAN+rVV10, HSE06 and DD-RSH-CAM put it 60%, 47% and 44% of the way up their gaps, and differ by 16% of the gap. These results aren't independent: the hybrids start from r²SCAN+rVV10's structures and spins, or from each other's, and try no other charge, and r²SCAN+rVV10 takes HSE06's band edges.", "formation_energy_from_the_elements_in_mid_gap": {"about": "The guest comes from its element at 0 K, and any atom that it replaces returns to its own, so no compound limits their chemical potentials. The Fermi level is in the middle of HSE06's gap, and each method has its own lowest charge there. The elements have r²SCAN's structures and magnetic orders in each method, but for weak moments and moves worth under 0.05 eV, and any change that r²SCAN found in a larger supercell is added in each. Unless it's noted otherwise, the r²SCAN and rev-vdW-DF2 values are VASP's, shifted by our DFT code's difference from it on single points in r²SCAN. The HSE06 value comes from the same code and supercells as its levels, with no dispersion forces. The rev-vdW-DF2 value comes from single points in VASP on r²SCAN's structures and spins, at each charge within 0.5 eV of the lowest in r²SCAN. HSE06's and rev-vdW-DF2's formation energies haven't been checked against measurements. The charge in mid-gap is +1 in r²SCAN+rVV10, 0 in HSE06, +1 in rev-vdW-DF2.", "r²SCAN+rVV10": {"program": "VASP, shifted towards our DFT code", "charge": 1, "energy_eV": -0.89}, "HSE06": {"program": "our DFT code", "charge": 0, "energy_eV": -0.51, "by_charge_with_fermi_level_at_valence_band_top_eV": {"+1": -1.17, "0": -0.51, "−1": 0.84}}, "rev-vdW-DF2": {"program": "VASP, shifted towards our DFT code", "charge": 1, "energy_eV": -0.72}, "agreement": {"on_the_sign": "they agree", "spread_eV": 0.38, "spread_as_percent_of_the_mean_size": 54}}, "explaining_quantities": {"about": "These are for the first supercell, and the charges that came out stable, except those whose energy is only an estimate. Each functional relaxes from the last one's structure, and stops once it's predicted to gain under 8 meV more (16 in r²SCAN, after its first step), so distances may be a few hundredths of an Å off its own minimum, or still the last one's. One k-point can split bonds that should be equal, by as much as 6% for a soft centre in a narrow gap, and so a splitting of that size doesn't show a real distortion. A guest's move off its site may be false too. Orbitals are Kohn–Sham ones at the supercell's one k-point, which misses the band edges, and count from that functional's own valence-band top with no correction for the cell's charge, so they aren't transition levels. The nearest atoms needn't all be bonded.", "host_band_edges_on_r²SCAN+rVV10's_structure_with_the_mean_potentials_aligned": {"r²SCAN+rVV10": {"valence_band_top_eV": 0.0, "conduction_band_bottom_eV": 0.98}, "HSE06": {"valence_band_top_eV": -0.24, "conduction_band_bottom_eV": 1.15}}, "host_static_permittivity_in_r²SCAN_principal_values": [6.8, 16.4, 16.4], "r²SCAN+rVV10": {"moments_and_shares": "within VASP's atomic spheres", "nearest_atoms_of_the_replaced_atom_Å": {"Mo": [2.52, 2.53, 2.53]}, "by_charge": {"+1": {"no_atom_moved_in_this_functional": true, "nearest_atoms_Å": {"Mo": [2.22, 2.22, 2.23]}, "guest_off_its_site_Å": 0.48, "largest_move_of_a_host_atom_Å": 0.05, "the_cell's_moment_μB": 0, "highest_filled_orbital": {"eV": -0.31, "percent_on_the_guest": 0}, "lowest_empty_orbital": {"eV": 0.73, "percent_on_the_guest": 5}}, "0": {"no_atom_moved_in_this_functional": true, "nearest_atoms_Å": {"Mo": [2.16, 2.16, 2.73]}, "guest_off_its_site_Å": 0.48, "largest_move_of_a_host_atom_Å": 0.14, "the_cell's_moment_μB": 1, "moment_on_the_guest_μB": 0.04, "highest_filled_orbital": {"eV": 0.22, "percent_on_the_guest": 5}, "lowest_empty_orbital": {"eV": 1.13, "percent_on_the_guest": 3}}, "-1": {"no_atom_moved_in_this_functional": true, "nearest_atoms_Å": {"Mo": [2.16, 2.16], "Se": [2.89]}, "guest_off_its_site_Å": 0.53, "largest_move_of_a_host_atom_Å": 0.19, "the_cell's_moment_μB": 0, "highest_filled_orbital": {"eV": 0.92, "percent_on_the_guest": 4}, "lowest_empty_orbital": {"eV": 1.3, "percent_on_the_guest": 0}}}}, "HSE06": {"moments_and_shares": "Hirshfeld's and Voronoi's, in our DFT code", "nearest_atoms_of_the_replaced_atom_Å": {"Mo": [2.51, 2.51, 2.52]}, "by_charge": {"+1": {"no_atom_moved_in_this_functional": true, "nearest_atoms_Å": {"Mo": [2.21, 2.21, 2.21]}, "guest_off_its_site_Å": 0.48, "largest_move_of_a_host_atom_Å": 0.05, "the_cell's_moment_μB": 0, "highest_filled_orbital": {"eV": -0.32, "percent_on_the_guest": 0}, "lowest_empty_orbital": {"eV": 1.15, "percent_on_the_guest": 3}}, "0": {"nearest_atoms_Å": {"Mo": [2.14, 2.15, 2.73]}, "guest_off_its_site_Å": 0.47, "largest_move_of_a_host_atom_Å": 0.15, "the_cell's_moment_μB": 1, "moment_on_the_guest_μB": 0.05, "highest_filled_orbital": {"eV": -0.1, "percent_on_the_guest": 6}, "lowest_empty_orbital": {"eV": 1.56, "percent_on_the_guest": 2}}, "-1": {"nearest_atoms_Å": {"Mo": [2.15, 2.15], "Se": [2.9]}, "guest_off_its_site_Å": 0.53, "largest_move_of_a_host_atom_Å": 0.21, "the_cell's_moment_μB": 0, "highest_filled_orbital": {"eV": 0.87, "percent_on_the_guest": 6}, "lowest_empty_orbital": {"eV": 1.7, "percent_on_the_guest": 0}}}}, "DD-RSH-CAM": {"moments_and_shares": "Hirshfeld's and Voronoi's, in our DFT code", "nearest_atoms_of_the_replaced_atom_Å": {"Mo": [2.51, 2.52, 2.52]}, "by_charge": {"+1": {"no_atom_moved_in_this_functional": true, "nearest_atoms_Å": {"Mo": [2.21, 2.21, 2.21]}, "guest_off_its_site_Å": 0.48, "largest_move_of_a_host_atom_Å": 0.05, "the_cell's_moment_μB": 0, "highest_filled_orbital": {"eV": -0.31, "percent_on_the_guest": 0}, "lowest_empty_orbital": {"eV": 1.14, "percent_on_the_guest": 3}}, "0": {"nearest_atoms_Å": {"Mo": [2.13, 2.14, 2.73]}, "guest_off_its_site_Å": 0.48, "largest_move_of_a_host_atom_Å": 0.16, "the_cell's_moment_μB": 1, "moment_on_the_guest_μB": 0.05, "highest_filled_orbital": {"eV": -0.13, "percent_on_the_guest": 6}, "lowest_empty_orbital": {"eV": 1.54, "percent_on_the_guest": 2}}, "-1": {"nearest_atoms_Å": {"Mo": [2.14, 2.14], "Se": [2.9]}, "guest_off_its_site_Å": 0.53, "largest_move_of_a_host_atom_Å": 0.21, "the_cell's_moment_μB": 0, "highest_filled_orbital": {"eV": 0.84, "percent_on_the_guest": 6}, "lowest_empty_orbital": {"eV": 1.69, "percent_on_the_guest": 0}}}}}, "structure": {"host": {"relaxed_in": "r²SCAN+rVV10", "relaxed_by": "our DFT code", "cell": {"a": 3.305, "c": 13.093}, "sites": [["Mo", "2c", "1/3", "2/3", 0.25], ["Se", "4f", "1/3", "2/3", 0.6234]], "starting_structure": "a calculated one from the Materials Project"}, "defect_in_r²SCAN+rVV10": {"supercell_vectors_Å": [[9.916, 0.0, 0.0], [4.958, 8.588, 0.0], [0.0, 0.0, 13.093]], "the_16_nearest_atoms_from_the_guest_by_charge_Å": {"+1": [["Mo", -1.63, -0.94, 1.19], ["Mo", 1.63, -0.93, 1.19], ["Mo", 0.0, 1.88, 1.19], ["Se", -0.01, 0.0, 2.89], ["Se", 1.63, -2.82, -0.5], ["Se", -1.63, -2.83, -0.49], ["Se", 3.26, 0.0, -0.49], ["Se", 1.63, 2.83, -0.49], ["Se", -3.26, 0.0, -0.49], ["Se", -1.63, 2.83, -0.5], ["Mo", 0.01, -3.78, 1.17], ["Mo", -3.27, 1.9, 1.17], ["Mo", 3.29, 1.9, 1.17], ["Se", -1.64, -0.95, -3.72], ["Se", 0.01, 1.91, -3.71], ["Se", 1.65, -0.95, -3.72]], "0": [["Mo", 1.6, -0.63, 1.29], ["Mo", -1.61, -0.63, 1.29], ["Mo", -0.01, 2.32, 1.42], ["Se", -0.01, 0.35, 2.97], ["Se", 1.63, -2.53, -0.37], ["Se", -1.65, -2.54, -0.36], ["Se", 3.25, 0.33, -0.37], ["Se", -3.27, 0.33, -0.36], ["Se", 1.6, 3.15, -0.33], ["Se", -1.62, 3.15, -0.34], ["Mo", 0.0, -3.47, 1.31], ["Se", 1.64, -0.62, -3.58], ["Se", -1.65, -0.62, -3.58], ["Mo", 3.28, 2.23, 1.3], ["Mo", -3.29, 2.23, 1.3], ["Se", 1.65, -2.51, 2.96]], "-1": [["Mo", -1.58, -0.46, 1.4], ["Mo", 1.58, -0.46, 1.41], ["Se", 1.63, -2.38, -0.23], ["Se", -1.66, -2.39, -0.22], ["Mo", -0.01, 2.5, 1.61], ["Se", -0.01, 0.52, 3.1], ["Se", 3.25, 0.52, -0.23], ["Se", -3.26, 0.52, -0.23], ["Mo", 0.0, -3.31, 1.45], ["Se", 1.58, 3.3, -0.18], ["Se", -1.6, 3.3, -0.18], ["Se", 1.64, -0.47, -3.43], ["Se", -1.65, -0.47, -3.43], ["Se", 0.0, 2.39, -3.43], ["Se", 1.64, -2.32, 3.09], ["Se", -1.66, -2.32, 3.09]]}}}, "notes": {"on all the methods": ["Charges from +1 to −1 were calculated, in a supercell of 54 atoms whose images lie 9.9 Å apart. There, at one mean-value k-point, away from Γ, VASP relaxed 40 defect structures with PBEsol, and then, with r²SCAN+rVV10, the best at each charge that the defect held. A relaxation stops, often at its first step in the second functional, once it is predicted to gain under 4 meV more in the first or 8 meV in the second (16 after its first step), and that gain is counted. One that runs out of steps may have up to 50 meV left. The size correction (after Kumagai and Oba) uses a static permittivity of 6.8 to 16.4 by axis. That correction takes the crystal as uniform, and served for the search's comparisons of sites, structures and spins in PBEsol and r²SCAN+rVV10, and for relaxation energies. For the formation energies and levels it was then replaced, in each functional and supercell, by a like correction for a Gaussian charge in a stack of dielectric slabs, one for each layer, with 0.6 Å of vacuum between them and the same overall permittivities. That includes a dipole across the nearest gap between layers, whose size was matched to the far atoms' potentials. None of the tests against measurements used the slabs. Of the structures in PBEsol, 28 began from random distortions, at charges of +1, 0 and −1. Where PBEsol left other forms near the best there, the lowest few were relaxed in r²SCAN+rVV10 too. Last, three in PBEsol began from the best structure of a nearby charge. That stage found no clearly lower state that is counted.", "Each layer's mean position in its plane was held, since in a supercell one defect can make whole layers slide, as it couldn't in a large crystal.", "Only the nearest neighbours are listed, so longer bonds may be left out.", "Every value leaves out spin–orbit coupling, which in r²SCAN+rVV10 hardly changes the host's gap.", "The host was relaxed with its symmetry kept. On a coarser k-mesh that both codes took, VASP's gap with the supercell's PAW files differs from our DFT code's in HSE06 by −0.001 eV (−0.1%), and in DD-RSH-CAM by +0.014 eV (+1.0%).", "DD-RSH-CAM's share of exact exchange comes from the electronic permittivity in r²SCAN, and wasn't made self-consistent. Fitted to the screening in the random-phase approximation on r²SCAN's bands, its inverse range is 1.35 Å⁻¹.", "The search can still miss a lower structure. In 91 settled defects of a random sample, twelve further random starting structures at each charge that they held lowered the least energy at some Fermi level by over 0.1 eV in 11, in r²SCAN's first supercell. The median of those falls was 0.4 eV (17% of the gap), and the largest 1.9 eV. Counting unstable charges too, 27 of 424 states fell by over 0.1 eV. This record's values include no such further random structures.", "To scale any error here, 0.1 eV is 7.2% of this crystal's gap in HSE06. The tests and other runs of ours that the methods' notes cite mostly used earlier builds of the programs."], "on r²SCAN+rVV10": ["Aligned by the mean electrostatic potential, HSE06's valence-band top lies 0.24 eV below r²SCAN+rVV10's, and its conduction-band bottom 0.18 eV above r²SCAN+rVV10's, whose gap is 0.98 eV with the supercell's settings. Unless it is said below, a deep level stays put while those edges move, so its depth changes by that edge's shift.", "With r²SCAN+rVV10, VASP also relaxed the states that are stable or nearly so in a larger supercell, of 114 atoms whose images lie 14.4 Å apart, and corrected them likewise. That changed their energies by −0.03 eV at +1, +0.02 eV at 0, 0.00 eV at 0 with the electron trapped and 0.00 eV at −1. In that cell they and the perfect crystal were last relaxed with four k-points in place of one, which by itself changed their energies by up to 0.02 eV, except that a state with a trapped or a widely spread carrier kept one, and takes that change from a state without it. The results include those changes, while the structures and the relaxation that follows a capture are the first cell's. Any other charge takes the change of the nearest one that was repeated without a trapped carrier. Counting from the valence-band top, the first cell alone gave (+1/0) at 0.78 eV; (0/−1) at 1.39 eV.", "At a charge of +1, it has 3 Mo at 2.22 Å, where Se had 3 Mo at 2.53 Å, and lies 0.5 Å off the site. At a charge of 0, with one unpaired electron and 77% of the atoms' spin on one Mo, it has 3 Mo at 2.16 to 2.73 Å, where Se had 3 Mo at 2.53 Å, and lies 0.5 Å off the site. At a charge of −1, it has 2 Mo at 2.16 Å, where Se had 3 Mo at 2.53 Å (of which 1 Mo is now 2.97 Å away), and lies 0.5 Å off the site.", "At a charge of 0 the defect can capture a hole from the valence-band top, which frees 0.83 eV. The atoms then move, by 2.7 amu^½ Å in mass-weighted distance, and give 0.37 eV to phonons, so the emission peaks at 0.46 eV. By the forces that set off that motion, the phonons' mean energy is 20 meV, and so the Huang–Rhys factor is 18. That makes the band 0.21 eV wide at half its height in the cold, and 0.33 eV at 300 K. The two states' parabolas cross 0.14 eV up, which is the classical barrier to capture without light. Any error in HSE06's gap passes into these energies. Stiff modes rule the phonons' mean energy, so the Huang–Rhys factor is a lower bound. In our tests of an earlier version of this method in GaN, emission peaks were 0.15 to 0.9 eV too low, or 4 to 26% of its gap.", "F₂ is taken as no richer than at 1000 K and 1 bar, and all else is at 0 K.", "The level (0/−1) lies inside r²SCAN's own conduction band, and would leave the gap if it moved with that edge to HSE06's. The level (0/−1) lies so near the conduction-band bottom that the charge −1 may not be stable.", "The chemical potentials rest on energies at 0 K in r²SCAN+rVV10, by our DFT code, of the elements, the host and any competing phases, each relaxed within its symmetry and searched for lower magnetic states in small cells. Those phases were picked from lists of known and predicted crystals by earlier calculations and learned potentials' estimates, so one may have been missed. Unmeasured cells that seem to be only the host with a little of the guest weren't counted."], "on HSE06": ["Our DFT code then relaxed the perfect cell and four of the defect's structures in HSE06, on the same lattice but without dispersion forces. The perfect cell's atoms moved by up to 0.02 Å, which gained 0.16 eV, and the defect's structures were given the same moves beforehand. The valence-band top and the gap of 1.41 eV are HSE06's by our DFT code for the crystal's own cell, whose atoms were relaxed likewise, but on a k-mesh and with its symmetry kept. That widened the gap by 0.02 eV.", "At each structure's end our DFT code searched for a lower electronic state, with the net spin free. The atoms were held in that search, so it can miss a state that is lower only once they have moved. For the states that count it found none more than 0.03 eV lower.", "With r²SCAN+rVV10, VASP also relaxed the states that are stable or nearly so in a larger supercell, of 114 atoms whose images lie 14.4 Å apart, and corrected them likewise. That changed their energies by −0.03 eV at +1, +0.02 eV at 0 and 0.00 eV at −1. In that cell they and the perfect crystal were last relaxed with four k-points in place of one, which by itself changed their energies by up to 0.02 eV, except that a state with a trapped or a widely spread carrier kept one, and takes that change from a state without it. HSE06 wasn't run in that cell, and its energies at those charges are given the same changes. Any other charge takes the change of the nearest one that was repeated without a trapped carrier. Where its own electron is spread and not trapped, that state takes the change of the one without it.", "As the Fermi level rises through the gap, the defect's charge goes from +1 to 0, then −1. (+1/0) lies 0.66 eV above the valence-band top and 0.76 eV below the conduction-band bottom. (0/−1) lies 1.35 eV above the valence-band top and 0.06 eV below the conduction-band bottom.", "Counting from the valence-band top, the study from r²SCAN+rVV10's energies, in HSE06's gap of 1.39 eV on r²SCAN's structure, has (+1/0) at 0.83 eV; (0/−1) at 1.37 eV.", "At a charge of +1, it has 3 Mo at 2.21 Å, where Se had 3 Mo at 2.51 Å, and lies 0.5 Å off the site. At a charge of 0, with one unpaired electron and 77% of the atoms' spin on one Mo, it has 2 Mo at 2.15 Å, where Se had 3 Mo at 2.51 Å (of which 1 Mo is now 2.73 Å away), and lies 0.5 Å off the site. At a charge of −1, it has 2 Mo at 2.15 Å, where Se had 3 Mo at 2.51 Å (of which 1 Mo is now 2.98 Å away), and lies 0.5 Å off the site.", "The defect's own relaxation in HSE06 gained 0.00 eV at +1, 0.01 eV at 0 and 0.01 eV at −1.", "At a charge of +1 the defect can capture an electron from the conduction-band bottom, which frees 0.76 eV. The atoms then move, by 2.9 amu^½ Å in mass-weighted distance, and give 0.34 eV to phonons, so the emission peaks at 0.42 eV. By the forces that set off that motion, the phonons' mean energy is 15 meV, and so the Huang–Rhys factor is 22. That makes the band 0.17 eV wide at half its height in the cold, and 0.32 eV at 300 K. The two states' parabolas cross 0.13 eV up, which is the classical barrier to capture without light. Any error in HSE06's gap passes into these energies. Stiff modes rule the phonons' mean energy, so the Huang–Rhys factor is a lower bound. This hybrid's light, as it's calculated here, wasn't checked against measurement.", "The level (0/−1) lies so near the conduction-band bottom that the charge −1 may not be stable."], "on DD-RSH-CAM": ["Our DFT code then relaxed the perfect cell and four of the defect's structures in DD-RSH-CAM, on the same lattice but without dispersion forces. The perfect cell's atoms moved by up to 0.02 Å, which gained 0.14 eV, and the defect's structures were given the same moves beforehand. The valence-band top and the gap of 1.38 eV are DD-RSH-CAM's by our DFT code for the crystal's own cell, whose atoms were relaxed likewise, but on a k-mesh and with its symmetry kept. That widened the gap by 0.02 eV. DD-RSH-CAM's share of exact exchange falls from 100% at short range to 8% at long range, which is the inverse of the crystal's electronic permittivity, and is half way between at 0.4 Å. Where a band edge is made of d levels whose shell isn't full, DD-RSH-CAM's gap can be far too wide: by 1 to 3 eV in the monoxides from MnO to NiO (Liu et al., 2020, J. Phys.: Condens. Matter 32, 015502). In our tests it is 0.7 eV too wide in TiO₂, whose shell is empty, and in LiCoO₂, whose cobalt has no moment, it is 6.5 eV where HSE06 gives 4.2.", "At each structure's end our DFT code searched for a lower electronic state, with the net spin free. The atoms were held in that search, so it can miss a state that is lower only once they have moved. For the states that count it found none more than 0.03 eV lower.", "With r²SCAN+rVV10, VASP also relaxed the states that are stable or nearly so in a larger supercell, of 114 atoms whose images lie 14.4 Å apart, and corrected them likewise. That changed their energies by −0.03 eV at +1, +0.02 eV at 0 and 0.00 eV at −1. In that cell they and the perfect crystal were last relaxed with four k-points in place of one, which by itself changed their energies by up to 0.02 eV, except that a state with a trapped or a widely spread carrier kept one, and takes that change from a state without it. DD-RSH-CAM wasn't run in that cell, and its energies at those charges are given the same changes. Any other charge takes the change of the nearest one that was repeated without a trapped carrier. Where its own electron is spread and not trapped, that state takes the change of the one without it.", "As the Fermi level rises through the gap, the defect's charge goes from +1 to 0, then −1. (+1/0) lies 0.61 eV above the valence-band top and 0.77 eV below the conduction-band bottom. (0/−1) lies 1.35 eV above the valence-band top and 0.04 eV below the conduction-band bottom.", "Counting from the valence-band top, the study from r²SCAN+rVV10's energies, in HSE06's gap of 1.4 eV, has (+1/0) at 0.83 eV; (0/−1) at 1.37 eV. That puts (+1/0) 0.56 eV and (0/−1) 0.02 eV below HSE06's conduction-band bottom.", "At a charge of +1, it has 3 Mo at 2.21 Å, where Se had 3 Mo at 2.51 Å, and lies 0.5 Å off the site. At a charge of 0, with one unpaired electron and 78% of the atoms' spin on one Mo, it has 2 Mo at 2.14 Å, where Se had 3 Mo at 2.51 Å (of which 1 Mo is now 2.73 Å away), and lies 0.5 Å off the site. At a charge of −1, it has 2 Mo at 2.14 Å, where Se had 3 Mo at 2.51 Å (of which 1 Mo is now 2.98 Å away), and lies 0.5 Å off the site.", "The defect's own relaxation in DD-RSH-CAM gained 0.00 eV at +1, 0.01 eV at 0 and 0.02 eV at −1.", "At a charge of +1 the defect can capture an electron from the conduction-band bottom, which frees 0.77 eV. The atoms then move, by 2.9 amu^½ Å in mass-weighted distance, and give 0.34 eV to phonons, so the emission peaks at 0.44 eV. By the forces that set off that motion, the phonons' mean energy is 14 meV, and so the Huang–Rhys factor is 25. That makes the band 0.16 eV wide at half its height in the cold, and 0.31 eV at 300 K. The two states' parabolas cross 0.14 eV up, which is the classical barrier to capture without light. Any error in DD-RSH-CAM's gap passes into these energies. Stiff modes rule the phonons' mean energy, so the Huang–Rhys factor is a lower bound. This hybrid's light, as it's calculated here, wasn't checked against measurement.", "The level (0/−1) lies so near the conduction-band bottom that the charge −1 may not be stable."]}, "run_times": ["HSE06 single point, with a search for lower states, in our DFT code, 2 runs (54 atoms): 1,035 to 4,990 s each on 8 vCPUs (Intel Xeon).", "HSE06 relaxation, with a search for lower states, in our DFT code, 6 runs (54 atoms): 713 to 2,198 s each on 8 vCPUs (AMD EPYC, Intel Xeon).", "HSE06 band edges of the host in our DFT code, 2 runs (6 atoms): 13 to 35 s each on 16 vCPUs (AMD EPYC, Intel Xeon).", "HSE06 relaxation of the host's own cell in our DFT code (6 atoms): 10 s on 8 vCPUs (AMD EPYC).", "DD-RSH-CAM single point, with a search for lower states, in our DFT code, 2 runs (54 atoms): 1,209 to 4,228 s each on 8 vCPUs (AMD EPYC, Intel Xeon).", "DD-RSH-CAM relaxation, with a search for lower states, in our DFT code, 6 runs (54 atoms): 926 to 2,947 s each on 8 vCPUs (AMD EPYC, Intel Xeon).", "DD-RSH-CAM band edges of the host in our DFT code, 2 runs (6 atoms): 21 to 41 s each on 16 vCPUs (AMD EPYC, Intel Xeon).", "DD-RSH-CAM relaxation of the host's own cell in our DFT code (6 atoms): 13 s on 8 vCPUs (AMD EPYC).", "HSE06 single point of a reference in our DFT code, 2 runs (2 to 3 atoms): 5 to 26 s each on 8 vCPUs (AMD EPYC).", "r²SCAN+rVV10 single point, with a search for lower states, in our DFT code, 4 runs (54 atoms): 123 to 522 s each on 8 vCPUs (AMD EPYC, Intel Xeon).", "r²SCAN+rVV10 single point of a reference in our DFT code, 2 runs (2 to 3 atoms): 4 to 11 s each on 8 vCPUs (AMD EPYC, Intel Xeon).", "G₀W₀ of the host in our DFT code (6 atoms): 32 s on 16 vCPUs (AMD EPYC).", "G₀W₀ of a doped supercell in our DFT code, 2 runs (54 atoms): 126 to 206 s each on 16 vCPUs (AMD EPYC)."]}